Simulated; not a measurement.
{"formula": "Tb3CuSiSe7", "space_group": "P6_3", "property": "point defect", "of": {"defect": "Cu on Tb's site"}, "method": {"name": "DD-RSH-CAM supercell at one k-point, with the atoms held where r²SCAN left them after a search in PBEsol, and corrected for its size", "program": "VASP 6.6.1, with our DFT code for the band gap and the permittivities, and pydefect 0.10.1 for the correction"}, "notes": ["Charges from 0 to −4 were calculated, in a supercell of 48 atoms whose images lie 10.3 Å apart. There, at one mean-value k-point, away from Γ, VASP relaxed 18 defect structures with PBEsol, and then, with r²SCAN, the best at each charge that the defect held. A relaxation stops, often at its first step in the second functional, once it is predicted to gain under 4 meV more in the first or 8 meV in the second, and that gain is counted. One that runs out of steps may have up to 50 meV left. The size correction (after Kumagai and Oba) uses a static permittivity of 15.8 to 17.4 by axis.", "Where Cu has a partly filled d or f shell, its levels are less sure, since its structures and spins come from semilocal functionals, and a hybrid too can misplace such a shell.", "Only the nearest neighbours are listed, so longer bonds may be left out.", "The remaining notes are on the crystal's structure and ground state.", "Tb is calculated as trivalent, with its 4f electrons held in the core, so their moment and levels are left out. Its PAW file is pslibrary's, regenerated with an added f projector that was set by agreement with VASP.", "r²SCAN puts Cu's and Ag's filled d levels too high, so such a compound's gap is typically 0.6 to 1.1 eV too narrow, and can close."], "caution": "Some of these results are doubtful; see the notes after them.", "values": {"host_band_gap_eV": 2.55, "stable_charges": [0, -1, -2], "further_charges_may_be_stable": true, "transition_levels": [{"charges": "0/-1", "above_valence_band_eV": null, "below_conduction_band_eV": null}, {"charges": "-1/-2", "above_valence_band_eV": 1.47, "below_conduction_band_eV": 1.08}]}, "structure": {"cell": {"a": 10.329, "c": 6.017}, "sites": [["Tb", "6c", 0.1328, 0.3562, 0], ["Cu", "2a", 0, 0, 0.452], ["Si", "2b", "1/3", "2/3", 0.5903], ["Se", "2b", "1/3", "2/3", 0.2162], ["Se", "6c", 0.0985, 0.2595, 0.468], ["Se", "6c", 0.1017, 0.5794, 0.7425]], "relaxed_in": "r²SCAN", "starting_structure": "a calculated one from the Materials Project"}, "ground_state": {"method": "r²SCAN", "program": "our DFT code", "energy_above_hull_meV_per_atom": 0, "magnetic_order_without_4f_moments": "none"}, "notes_on_the_results": {"notes": ["VASP then ran DD-RSH-CAM on four of the defect's structures and on the perfect cell, with the atoms held. Those are the states that were stable in r²SCAN or might become so, with any other spin that lay lowest in PBEsol but that neither of the two could hold, and the hybrid hasn't tested any other charge. The valence-band top is the perfect cell's highest level, moved by r²SCAN's step from its k-point to the true top, and the gap of 2.6 eV is DD-RSH-CAM's by our DFT code. The 4f electrons of Tb are held in the core, so any band edge, level or trapping that they would bring is left out. DD-RSH-CAM's share of exact exchange falls from 100% at short range to 12% at long range, which is the inverse of the crystal's electronic permittivity, and is half way between at 0.4 Å. In our tests DD-RSH-CAM gives Cu₂O its measured gap, but makes those of CuCl, CuBr and CuI 0.5 to 0.8 eV too wide.", "As the Fermi level rises through the gap, the defect's charge goes from 0 to −1, then −2. (0/−1) isn't settled: at a charge of 0, a further hole may well be held like the one before it, but this method can't show by how much. (−1/−2) lies 1.47 eV above the valence-band top and 1.08 eV below the conduction-band bottom. It isn't known whether the defect can turn positive.", "Counting from the valence-band top, the study from r²SCAN's energies, in HSE06's gap of 2.4 eV, has (0/−1) at 0.49 eV; (−1/−2) at 1.05 eV. That puts (0/−1) 1.86 eV and (−1/−2) 1.31 eV below HSE06's conduction-band bottom.", "At a charge of −2, it has 3 Se at 2.37 to 2.44 Å and 1 Cu at 3.24 Å, where Tb had 8 Se at 2.87 to 3.32 Å and 1 Cu at 3.23 Å (of which 5 Se are now 3.47 to 4.30 Å away), and lies 1.5 Å off the site. At a charge of −1, with one unpaired electron and 79% of the atoms' spin on one Cu, it has 5 Se at 2.52 to 2.91 Å, where Tb had 8 Se at 2.87 to 3.32 Å and 1 Cu at 3.23 Å (of which 1 Cu is now 3.75 Å away and 4 Se are now 3.82 to 4.32 Å away), and lies 1.4 Å off the site.", "These further numbers aren't settled. By DD-RSH-CAM's own states, at 0, −1 and −2, (0/−1) lies 0.28 eV inside the valence band."], "on_the_method": {"known_error": "This sort of defect wasn't checked systematically, but donors' levels deeper than 0.1 eV were 0.4 eV from measured ones on average, and anion vacancies' 0.2 eV."}}, "run_times": {"this_property": ["Our DFT code, r²SCAN DFPT permittivity and Born charges with their ground state (24 atoms, 45 k-points, 288-point k-mesh for the field's response in a reduced basis): 11 min on 16 vCPUs (AMD EPYC).", "Our DFT code, RPA@r²SCAN dielectric matrix at one q-point with its ground state (24 atoms, 2 k-points, 2,319 empty bands, 100 eV screening cutoff): 6.6 min on 16 vCPUs (Intel Xeon).", "Our DFT code, DD-RSH-CAM single point (24 atoms, 36 k-points): 6.0 min on 32 vCPUs (Intel Xeon).", "Our DFT code, DD-RSH-CAM's screened stand-in single point with band energies (24 atoms, 36 k-points, bands at 2 k-points): 4.9 min on 32 vCPUs (Intel Xeon).", "Our DFT code, r²SCAN single point (24 atoms, 36 k-points): 37 s on 4 vCPUs (Intel Xeon).", "Our DFT code, HSE06 single point with band energies (24 atoms, 36 k-points, bands at 2 k-points): 7.5 min on 32 vCPUs (Intel Xeon).", "Our DFT code, r²SCAN single point with band energies (24 atoms, 45 k-points, bands at 4 k-points): 41 s on 4 vCPUs (Intel Xeon).", "Our DFT code, r²SCAN DFPT Γ-point phonons, permittivity and Born charges with their ground state (24 atoms, 45 k-points, 288-point k-mesh for the field's response in a reduced basis): 69 min on 16 vCPUs (AMD EPYC).", "pydefect, finite-size charge corrections, 27 runs: 2 to 4 s each on 4 vCPUs (AMD EPYC), summing to 85 s.", "Its runs, timed or not, include those on the perfect crystal, and the semilocal search for the defect's structures."]}}